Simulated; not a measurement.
{"formula": "C10H10N2S6Zn", "space_group": "C2/c", "property": "point defect", "of": {"defect": "C vacancy", "site_is_one_of": [["C", "8f", 0.0464, 0.2776, 0.5223], ["C", "8f", 0.0541, 0.2614, 0.0563], ["C", "8f", 0.064, 0.1592, 0.132], ["C", "8f", 0.1175, 0.0922, 0.4432], ["C", "8f", 0.1335, 0.1907, 0.5221]]}, "method": {"name": "HSE06 supercell at one k-point, with the atoms held where r²SCAN+rVV10 left them after a search in PBEsol, and corrected for its size", "program": "VASP 6.6.1, with our DFT code for the band gap and the permittivities, and pydefect 0.10.1 for the correction"}, "notes": ["Only the nearest neighbours are listed, so longer bonds may be left out.", "The remaining notes are on the crystal's structure and ground state.", "In a crystal of molecules, the gap in r²SCAN+rVV10 was typically 35 to 45% narrower than by G₀W₀ in our tests."], "caution": "Some of these results are doubtful; see the notes after them.", "structure": {"cell": {"a": 13.258, "b": 8.854, "c": 14.413, "beta": 112.42}, "sites": [["N", "8f", 0.0204, 0.0766, 0.3672], ["H", "8f", 0.0563, 0.3547, 0.5836], ["H", "8f", 0.1248, 0.3258, 0.0598], ["H", "8f", 0.1416, 0.1428, 0.1941], ["H", "8f", 0.1827, 0.0216, 0.4393], ["H", "8f", 0.2128, 0.1973, 0.5829], ["Zn", "4e", 0, 0.9321, 0.25], ["C", "8f", 0.0464, 0.2776, 0.5223], ["C", "8f", 0.0541, 0.2614, 0.0563], ["C", "8f", 0.064, 0.1592, 0.132], ["C", "8f", 0.1175, 0.0922, 0.4432], ["C", "8f", 0.1335, 0.1907, 0.5221], ["S", "8f", 0.0841, 0.4581, 0.2666], ["S", "8f", 0.1554, 0.3719, 0.8667], ["S", "8f", 0.1632, 0.1862, 0.784]], "relaxed_in": "r²SCAN+rVV10", "starting_structure": "a measured one from the Crystallography Open Database"}, "values": {"host_band_gap_eV": 3.3, "stable_charges": null, "transition_levels": [{"charges": "0/-2", "above_valence_band_eV": null, "below_conduction_band_eV": null}]}, "ground_state": {"method": "r²SCAN+rVV10", "program": "our DFT code", "energy_above_hull_meV_per_atom": 187, "magnetic_order": "none"}, "notes_on_the_results": {"notes": ["Charges from +2 to −2 were calculated, in a supercell of 116 atoms whose images lie 8.9 Å apart. There, at one mean-value k-point, away from Γ, VASP relaxed twelve defect structures with PBEsol, and then, with r²SCAN+rVV10, the best at each charge that the defect held. A relaxation stops, often at its first step in the second functional, once it is predicted to gain under 4 meV more in the first or 8 meV in the second, and that gain is counted. One that runs out of steps may have up to 50 meV left. The size correction (after Kumagai and Oba) uses a static permittivity of 3.4 to 4.1 by axis. Of the five sites that C has, only three were calculated.", "VASP then ran HSE06 on three of the defect's structures and on the perfect cell, with the atoms held. Those are the states that were stable in r²SCAN or might become so, and the hybrid hasn't tested any other charge. The valence-band top is the perfect cell's highest level, moved by r²SCAN's step from its k-point to the true top, and the gap of 3.3 eV is HSE06's by our DFT code.", "The study in r²SCAN has these doubts. At a charge of −2, but for the move of the conduction-band bottom to HSE06's, electrons are bound hardly more deeply than in the perfect crystal, if at all, and may lie on the host. So that charge isn't counted. Whether a charge more negative than 0 is stable isn't known, since that turns on an energy that this method can't give. The hybrid ran only on its structures, so a level beside a charge of −2 isn't settled here either.", "As the Fermi level rises through the gap, the defect's charge seems to go from 0 to −2. (0/−2) isn't settled, and came out 3.08 eV above the valence-band top and 0.21 eV below the conduction-band bottom. It takes more than one electron at once (negative U), and there the charge −1 lies 0.43 eV higher. No positive state was found to be stable in the gap.", "Counting from the valence-band top, the study from r²SCAN+rVV10's energies, in the same gap, has (0/−2) at 2.92 eV. Not all of that study's levels are settled.", "At a charge of 0, one H atom nearby moves 2.1 Å, into the empty site, and then has 1 C at 1.10 Å, while one other H atom moves 1.5 Å towards the site, and 3 atoms have between them formed 1 C–H bond of 1.10 Å and 1 C–C bond of 1.48 Å. At a charge of −2, one S atom nearby moves 1.2 Å towards the site, and then has 1 H at 1.35 Å, and 4 atoms have between them formed 1 H–S bond of 1.35 Å and 1 C–C bond of 1.39 Å.", "It didn't settle on every site, so a lower one may have been missed. That near the conduction-band bottom, and at so high a charge, (0/−2) may not lie in the gap at all, given the error of the correction for the cell's size.", "HSE06 often makes so wide a gap too narrow, by a few tenths of an eV or, in the widest, by over 2 eV, so levels may lie further from one edge or both than is given, and one just inside the true gap may be missed.", "The remaining notes are on the crystal's structure and ground state.", "Its volume ends 5% smaller than in the measured structure from which it began. The calculation leaves out thermal and zero-point expansion."], "on_the_method": {"known_error": "This sort of defect wasn't checked systematically, but donors' levels deeper than 0.1 eV were 0.3 eV from measured ones on average, and anion vacancies' 0.5 eV."}}, "run_times": {"this_property": ["Our DFT code, r²SCAN single point, 2 runs (58 atoms): 8 s (15 k-points) and 11 s (63 k-points) on 16 vCPUs (AMD EPYC).", "Our DFT code, r²SCAN single point with band energies, 3 runs (58 atoms): from 9 s (30 k-points, bands at 4 k-points) to 18 s (15 k-points, bands at 53 k-points) on 16 vCPUs (AMD EPYC), summing to 41 s.", "Our DFT code, HSE06 single point with band energies (58 atoms, 15 k-points, bands at 2 k-points): 6.5 min on 32 vCPUs (Intel Xeon).", "Our DFT code, r²SCAN DFPT Γ-point phonons, permittivity and Born charges with their ground state (58 atoms, 24 k-points, further k-points of its own for the field's response): 3.2 min on 16 vCPUs (AMD EPYC).", "pydefect, finite-size charge corrections, 15 runs: 2 to 4 s each on 4 vCPUs, summing to 41 s.", "Its runs, timed or not, include those on the perfect crystal, and the semilocal search for the defect's structures."]}}